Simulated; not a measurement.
{"formula": "K2Al(SO4)F3", "space_group": "Pbcn", "property": "effective masses", "method": {"name": "r²SCAN without spin–orbit coupling or phonons, as the bare bands' conductivity masses, averaged over each edge's carriers at 300 K", "program": "The DFT code and BoltzTraP2 26.3.1", "known_error": "We have no test on bands as narrow as its holes', whose masses depend strongly on the functional, and whose real carriers often hop as small polarons, while in our tests the electrons' masses of 12 semiconductors were 8% off HSE06's."}, "notes": ["A carrier's mass is the harmonic mean over directions.", "The distance to the next band is the least at one k-point, among the states within 0.1 eV of the edge.", "A density-of-states mass gives the effective density of states at 300 K, and can lie under the conductivity mass where a band isn't parabolic.", "Values are capped at 50 mₑ. A heavier mass is only rough, and the interpolation's noise can make it far too light.", "The remaining notes are on the crystal's structure and ground state.", "The gap in r²SCAN is typically 20 to 30% too narrow, by our tests."], "structure": {"cell": {"a": 10.84, "b": 8.343, "c": 6.842}, "sites": [["K", "8d", 0.1971, 0.3214, 0.1989], ["Al", "4a", 0, 0, 0], ["S", "4c", 0, 0.69, 0.25], ["O", "8d", 0.0538, 0.2033, 0.5938], ["O", "8d", 0.1004, 0.405, 0.8309], ["F", "4c", 0, 0.0852, 0.25], ["F", "8d", 0.1565, 0.0543, 0.9764]], "relaxed_in": "r²SCAN", "starting_structure": "a measured one from the Crystallography Open Database"}, "values": {"electron_mass_mₑ": 0.55, "electron_masses_by_direction_mₑ": {"along c": 0.53, "along b": 0.56, "along a": 0.56}, "electron_density_of_states_mass_mₑ": 0.54, "effective_density_of_conduction_states_at_300_K_per_cm3": 1e+19, "conduction_bottom_at": "Γ", "distance_to_the_next_conduction_band_eV": 1.1, "hole_mass_mₑ": "over 50", "hole_masses_by_direction_mₑ": {"along c": "over 50", "along a": "over 50", "along b": "over 50"}, "hole_density_of_states_mass_mₑ": 35, "effective_density_of_valence_states_at_300_K_per_cm3": 5.1e+21, "valence_top_at": "Γ", "distance_to_the_next_valence_band_eV": 0.0}, "ground_state": {"method": "r²SCAN", "program": "dft", "energy_above_hull_meV_per_atom": 0, "magnetic_order": "none"}, "notes_on_the_results": {"notes": ["Holes, whose edge lies at Γ: 58 mₑ along c, 230 along a and 370 along b, with a harmonic mean of 120. Their density-of-states mass, with all bands and valleys, is 34.5 mₑ. Two bands meet at the edge, to within 5 meV."]}, "run_times": {"this_property": ["r²SCAN single point with band energies, 5 runs (44 atoms, 24 k-points): from 19 s (bands at 24 k-points) to 74 s (bands at 320 k-points) on 16 vCPUs (AMD EPYC), summing to 4.0 min.", "r²SCAN single point with band energies (44 atoms, 24 k-points, bands at 1 k-point): 24 s on 4 vCPUs (AMD EPYC).", "BoltzTraP2, band interpolation and Boltzmann transport (44 atoms, 9 bands, 179 irreducible k-points): 3 s on 4 vCPUs (AMD EPYC).", "Together these used 66 vCPU-minutes."]}}